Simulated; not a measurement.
{"formula": "K3Ag2MgF9", "space_group": "P4/mmm", "property": "Bader charges", "method": {"name": "r²SCAN, with Bader's analysis of the density", "program": "our DFT code", "known_error": "In our tests on over 100 crystals, our DFT code's and VASP's mean charges of an element differed by 0.01 e in the median, and by about 0.3 e at most, in perchlorates, where our DFT code's match a calculation with all the electrons."}, "notes": ["Sites are numbered by element in the order of the structure's list, and are given only where an element's atoms differ by 0.05 e or more.", "A Bader charge is not an oxidation state: in a salt it's usually smaller, and in an alloy it also counts how the atoms share the space.", "Our own script averages the atoms' charges, and gives any maximum of the density on a bond between two like atoms of a non-metal or metalloid to those atoms.", "Electrons between the atoms, as in an electride, count as an atom's unless the density has a maximum there."], "caution": "The crystal's structure or ground state is in some doubt; see the notes after the results.", "structure": {"cell": {"a": 4.194, "c": 12.849}, "sites": [["K", "1a", 0, 0, 0], ["K", "2g", 0, 0, 0.3458], ["Ag", "2h", 0.5, 0.5, 0.1729], ["Mg", "1d", 0.5, 0.5, 0.5], ["F", "1c", 0.5, 0.5, 0], ["F", "2e", 0, 0.5, 0.5], ["F", "2h", 0.5, 0.5, 0.35], ["F", "4i", 0, 0.5, 0.1704]], "relaxed_in": "r²SCAN", "starting_structure": "a calculated one, made by putting other elements into a structure from the Materials Project or the Crystallography Open Database and relaxing it with the learned potential PET-OMat"}, "values": {"mean_charges_e": {"K": 0.91, "Ag": 1.23, "Mg": 1.8, "F": -0.78}, "charges_of_unlike_sites_e": {"F1": -0.72, "F2": -0.9, "F3": -0.84, "F4": -0.69}, "mean_basin_volumes_Å3": {"K": 19.6, "Ag": 13.8, "Mg": 4.7, "F": 15.0}}, "ground_state": {"method": "r²SCAN", "program": "our DFT code", "energy_above_hull_meV_per_atom": 29, "magnetic_order": "none"}, "notes_on_the_results": {"notes": ["The remaining notes are on the crystal's structure and ground state.", "The ground state's Fermi level lies about 1.1 eV below a gap of about 2.8 eV, with 2 holes between them for every 15 atoms.", "By the formula's charges, there are holes on its Ag or its anions, which r²SCAN may spread too far. So the real crystal may have moments or a gap, as most other salts with such holes do in our calculations."]}, "run_times": {"this_property": ["Our DFT code, r²SCAN single point with Bader charges (15 atoms, 392 k-points): 41 s on 4 vCPUs (Intel Xeon)."]}}